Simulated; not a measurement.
{"formula": "RbK3Cr2O8", "space_group": "P-3m1", "property": "orbital make-up of the electronic states", "method": {"name": "r²SCAN, with Löwdin's projections of the states", "program": "our DFT code", "known_error": "In our tests on 61 crystals, our DFT code and VASP agreed within 0.05 eV on a centre and 1 point on a share nine times in ten, but another choice of orbitals often changes a share by 10 to 60% of itself, and typically moves a centre by 0.1 eV, or by 0.3 for an early metal's d and 0.7 for a metal's p."}, "notes": ["Our DFT code projects the states on free atoms' orbitals, made orthogonal by Löwdin's method, and our own script averages over energy, so counts and shares are approximate.", "A shell's centre is the mean energy of the middle 80% of its filled states, over all its element's atoms, and its marks are the means around their 10% and 90% points. Its count includes its share of the bonds, so a formally empty shell has one too.", "What a shell has below the lowest energy that is counted, as in the 2s bands of N, O and F, is left out, so its count can be short.", "Energies are from the valence-band top, and states are counted down to −12 eV, or −17 for Rb 4p and K 3p. A shell may have gaps between its marks, so its centre is a mean and needn't be a level. Weight in a distant band can pull a mark far out, and the centre too.", "The shares of the highest filled and the lowest empty state are means over any states that are degenerate with them. Those within 0.3 eV can differ, since a flatter band nearby can outweigh that state.", "The rest of the states lies in shells that aren't named, such as most elements' outer s, or in no orbital, as between the atoms. Most metals' empty p shells aren't projected on, so their neighbours' counts and shares take in part of that weight.", "These states are calculated without spin–orbit coupling, which would split Rb 4p.", "The remaining notes are on the crystal's structure and ground state.", "In a chromate or an alkali metal's vanadate, the gap in r²SCAN can be too wide, as four were by 15 to 23% in our tests."], "structure": {"cell": {"a": 5.924, "c": 8.568}, "sites": [["Rb", "1a", 0, 0, 0], ["K", "1b", 0, 0, 0.5], ["K", "2d", "1/3", "2/3", 0.2157], ["Cr", "2d", "1/3", "2/3", 0.6986], ["O", "2d", "1/3", "2/3", 0.5091], ["O", "6i", 0.1824, 0.8176, 0.7638]], "relaxed_in": "r²SCAN", "starting_structure": "a calculated one from the Alexandria database"}, "values": {"filled_shells": {"Rb 4p": {"electrons_per_atom": 6.0, "centre_eV": -8.47, "lower_mark_eV": -8.6, "upper_mark_eV": -8.0}, "K 3p": {"electrons_per_atom": 6.0, "centre_eV": -11.49, "lower_mark_eV": -11.7, "upper_mark_eV": -11.1}, "Cr 3d": {"electrons_per_atom": 3.9, "centre_eV": -3.24, "lower_mark_eV": -3.5, "upper_mark_eV": -3.1}, "O 2p": {"electrons_per_atom": 4.8, "centre_eV": -1.63, "lower_mark_eV": -3.3, "upper_mark_eV": -0.1}}, "shares_within_0.3_eV_of_the_valence_band_top_percent": {"O 2p": 99, "the rest": 1}, "shares_within_0.3_eV_of_the_conduction_band_bottom_percent": {"Cr 3d": 52, "O 2p": 39, "the rest": 9}, "shares_of_the_highest_filled_state_percent": {"O 2p": 99, "the rest": 1}, "shares_of_the_lowest_empty_state_percent": {"Cr 3d": 52, "O 2p": 34, "the rest": 14}}, "ground_state": {"method": "r²SCAN", "program": "our DFT code", "energy_above_hull_meV_per_atom": 56, "magnetic_order": "none"}, "notes_on_the_results": {"notes": ["The highest energy at which Rb 4p holds most of the states is −8.30 eV, and the next band begins 4.65 eV above that. The highest energy at which K 3p holds most of the states is −11.00 eV, and the next band begins 2.40 eV above that."]}, "run_times": {"this_property": ["Our DFT code, r²SCAN single point with density of states (14 atoms, 75 k-points, 847-point k-mesh for the density of states): 22 s on 16 vCPUs (Intel Xeon)."]}}